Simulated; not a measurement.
{"material": "H-MoSTe (Te–Mo–S from the bottom) on H-MoSTe (S–Mo–Te from the bottom), antiparallel", "series": ["One layer on H-MoSTe (S–Mo–Te from the bottom), antiparallel, on a common lattice: the upper layer changes", "H-MoSTe (Te–Mo–S from the bottom) on one layer, antiparallel, on a common lattice: the lower layer changes", "Bilayers of one compound, trigonal prismatic (H), with a centre of inversion: the compound changes"], "method": "Plane-wave PAW DFT in VASP, with static nuclei and a dipole correction, for a free-standing stack. It's relaxed in r²SCAN+rVV10 at 380 eV and 12×12 k-points, and again in each of rev-vdW-DF2, optB86b-vdW and LDA, on that method's own lattice. The lattice is the lone layer's. HSE06-D3(BJ) gives single points on the r²SCAN+rVV10 structures, at 350 eV and 9×9 k-points. Levels are generalised Kohn–Sham ones, on the mesh and the lines of symmetry, or for HSE06 on its mesh and at the main method's edges and valleys. Spin–orbit coupling is left out unless it's named, and starts with spin were tried in r²SCAN+rVV10. Each layer's type of structure is assumed, and it may never have been made in that form. The whole upper layer is shifted along the cell's long diagonal, and at each shift only its mean place in the plane is held. Each stacking keeps its symmetry, which in the hollows is threefold. Barriers and stresses are read from a Fourier series through those energies and slopes. Real bilayers switch by moving their walls, so the barrier gives no coercive field. The FFT grids are set by hand, so that compared runs share them, and VASP warns wherever one is under its accurate size.", "definitions": "In the eclipsed stacking the facing anions lie over each other, and the hollow ones are a third and two thirds of the cell's long diagonal from it. A stacking's letters are its planes' sites from the bottom, with capitals for the anions and a space between layers. Two layers are parallel if the sites run the same way from the first plane of each to its second. The binding energy is against the layers alone on the same lattice, per area of one interface, and a spacing is between the facing planes of atoms.", "known_errors": ["Against measurements, r²SCAN+rVV10's mean absolute error, as a share of their mean, is 16% for the steps of BN's and four dichalcogenides' parallel stacks of 2 to 6 layers (chiefly Wang et al., arXiv:2108.07659, and Cao et al., arXiv:2407.20303; 14 values, mostly too low; 18% in changes between like cases, with 13 of 16 the right way; mark met); 2.8% for a BN bilayer's steps up to 1.7 GPa (arXiv:2609.30491; 5 values, mostly too high; 13% in changes between like cases, with 10 of 10 the right way; mark met); 6% for the splittings at K between the layers of WSe₂ (2 values; 36% in changes between like cases, with 1 of 1 the right way; mark met); 7% for bilayers' shear modes (10 values, mostly too low; 29% in changes between like cases, with 4 of 4 the right way; mark met); 6% for their breathing modes (7 values, mostly too low; 48% in changes between like cases, with 5 of 5 the right way; mark met); 51% for a shear wall's width in WS₂ (Weston et al., arXiv:1911.12664, who don't define it; 1 value, too high; mark missed); 0.3% for hexagonal layers' lattice constants, against their bulk crystals' (11 values, mostly too high; 2.2% in changes between like cases, with 53 of 53 the right way; mark met); 1.6% for the distances between layers' middles, against their bulk crystals' (13 values, mostly too high; 3.4% in changes between like cases, with 67 of 67 the right way; mark met). The marks are our own, and were set beforehand.", "Barriers and binding energies weren't checked against measurements. In an early sample of these bilayers, the bridge's energy differs from the RPA's by 6% (40 cases, and 30% at worst) in r²SCAN+rVV10, and by 77% (40 cases, mostly above, and 124% at worst) in HSE06-D3(BJ). Neither the RPA nor HSE06-D3(BJ) has its own spacings, on which that energy depends steeply.", "The LDA has no long-range dispersion. Its binding energies in an early sample of bilayers differ from r²SCAN+rVV10's by 34% (144 cases, mostly below, and 50% at worst).", "In an early sample, Quantum ESPRESSO differs from VASP by 7% (47 cases, mostly below, and at worst −9.9 against +1.9 mV) in the step, and 11% (56 cases, mostly below, and 18% at worst) in the bridge's energy. Each such percentage is the sum of the differences' sizes over the sum of the values'. A later case can differ by more than the sample's worst.", "A Janus layer's own step differs between the codes through Quantum ESPRESSO's potentials, which were made for PBE. In one MoSSe layer its step is 11% under VASP's with PseudoDojo's and 5% over with SG15's, while harder potentials move VASP's by under 2%.", "Band edges and gaps weren't checked against measurements. These methods' gaps, HSE06's included, are usually under a free layer's quasiparticle gap."], "layers_from_the_bottom": [{"layer": "H-MoSTe (S–Mo–Te from the bottom)", "structure": "trigonal prismatic (H)", "r²SCAN+rVV10": {"own_lattice_constant_A": 3.35, "strain_percent": 0.0, "size_of_its_own_step_V": 1.521}}, {"layer": "H-MoSTe (Te–Mo–S from the bottom)", "structure": "trigonal prismatic (H)", "r²SCAN+rVV10": {"own_lattice_constant_A": 3.35, "strain_percent": 0.0, "size_of_its_own_step_V": 1.521}}], "symmetry": "The pair has a centre of inversion at every shift, so no stacking has a dipole, and it isn't a sliding ferroelectric.", "lattice_constant_A": {"r²SCAN+rVV10": 3.35, "rev-vdW-DF2": 3.342, "optB86b-vdW": 3.339, "LDA": 3.292}, "binding_energy_in_the_lower_hollow_meV_per_A2": {"r²SCAN+rVV10": 22.79, "LDA": 15.08}, "stackings": {"first hollow": {"sites": "AbA BaB", "spacing_A": {"r²SCAN+rVV10": 3.628, "rev-vdW-DF2": 3.49, "optB86b-vdW": 3.493, "LDA": 3.376}, "upward_force_left_on_the_upper_layer_eV_per_A_per_cell": {"HSE06-D3(BJ)": -0.206}, "shear_mode_of_rigid_layers_per_cm": {"r²SCAN+rVV10": 18.8, "optB86b-vdW": 21.2, "LDA": 24.3}, "breathing_mode_of_rigid_layers_per_cm": {"r²SCAN+rVV10": 28.2, "rev-vdW-DF2": 30.0, "optB86b-vdW": 29.8, "LDA": 31.2}, "gap_eV": {"r²SCAN+rVV10": 0.993, "rev-vdW-DF2": 0.888, "rev-vdW-DF2 with spin–orbit coupling": 0.884, "optB86b-vdW": 0.897, "LDA": 0.905, "HSE06": 1.345}, "valence_and_conduction_edges_against_the_vacuum_above_eV": {"r²SCAN+rVV10": [-6.059, -5.066], "rev-vdW-DF2": [-6.1, -5.212], "rev-vdW-DF2 with spin–orbit coupling": [-6.091, -5.207], "optB86b-vdW": [-6.059, -5.162], "LDA": [-6.109, -5.203], "HSE06": [-6.301, -4.957]}, "their_places": {"r²SCAN+rVV10": ["Γ, with 50% and 50% on the layers from the bottom", "0.59 of the way from Γ to K, with 50% and 50% on the layers from the bottom"], "rev-vdW-DF2 with spin–orbit coupling": ["Γ, with 50% and 50% on the layers from the bottom", "0.59 of the way from Γ to K, with 50% and 50% on the layers from the bottom"], "HSE06": ["Γ, with 50% and 50% on the layers from the bottom", "0.59 of the way from Γ to K, with 50% and 50% on the layers from the bottom"]}}, "second hollow": {"sites": "AbA CbC", "energy_over_the_first_hollow_meV_per_cell": {"r²SCAN+rVV10": 40.69, "LDA": 64.72, "HSE06-D3(BJ)": 85.19}, "spacing_A": {"r²SCAN+rVV10": 3.897, "rev-vdW-DF2": 3.807, "optB86b-vdW": 3.811, "LDA": 3.809}, "upward_force_left_on_the_upper_layer_eV_per_A_per_cell": {"HSE06-D3(BJ)": -0.163}, "shear_mode_of_rigid_layers_per_cm": {"r²SCAN+rVV10": 6.6, "optB86b-vdW": 6.1, "LDA": 2.9}, "breathing_mode_of_rigid_layers_per_cm": {"r²SCAN+rVV10": 25.1, "rev-vdW-DF2": 25.7, "optB86b-vdW": 25.6, "LDA": 22.8}, "gap_eV": {"r²SCAN+rVV10": 1.066, "rev-vdW-DF2": 0.962, "rev-vdW-DF2 with spin–orbit coupling": 0.958, "optB86b-vdW": 0.972, "LDA": 0.994, "HSE06": 1.436}, "valence_and_conduction_edges_against_the_vacuum_above_eV": {"r²SCAN+rVV10": [-6.07, -5.005], "rev-vdW-DF2": [-6.113, -5.152], "rev-vdW-DF2 with spin–orbit coupling": [-6.105, -5.147], "optB86b-vdW": [-6.072, -5.1], "LDA": [-6.129, -5.135], "HSE06": [-6.314, -4.879]}, "their_places": {"r²SCAN+rVV10": ["Γ, with 50% and 50% on the layers from the bottom", "0.59 of the way from Γ to K, with 50% and 50% on the layers from the bottom"], "rev-vdW-DF2 with spin–orbit coupling": ["Γ, with 50% and 50% on the layers from the bottom", "0.59 of the way from Γ to K, with 50% and 50% on the layers from the bottom"], "HSE06": ["Γ, with 50% and 50% on the layers from the bottom", "0.59 of the way from Γ to K, with 50% and 50% on the layers from the bottom"]}}, "bridge": {"sites": "midway between the hollows", "energy_over_the_first_hollow_meV_per_cell": {"r²SCAN+rVV10": 32.97, "LDA": 50.54, "HSE06-D3(BJ)": 70.8}, "spacing_A": {"r²SCAN+rVV10": 3.851, "LDA": 3.696}, "upward_force_left_on_the_upper_layer_eV_per_A_per_cell": {"HSE06-D3(BJ)": -0.17}}, "eclipsed": {"sites": "AbA AcA", "energy_over_the_first_hollow_meV_per_cell": {"r²SCAN+rVV10": 76.56, "LDA": 87.68, "HSE06-D3(BJ)": 163.56}, "spacing_A": {"r²SCAN+rVV10": 4.235, "rev-vdW-DF2": 4.141, "optB86b-vdW": 4.143, "LDA": 4.159}, "upward_force_left_on_the_upper_layer_eV_per_A_per_cell": {"HSE06-D3(BJ)": -0.137}}}, "sliding_between_the_hollows": {"methods_agree_on_the_lower_hollow": "yes", "barrier_from_the_lower_hollow_meV_per_cell": {"r²SCAN+rVV10": 41.1, "LDA": 64.81}, "barrier_from_the_lower_hollow_meV_per_A2": {"r²SCAN+rVV10": 4.23, "LDA": 6.906}, "barrier_from_the_higher_hollow_meV_per_cell": {"r²SCAN+rVV10": 0.41, "LDA": 0.09}, "largest_shear_stress_out_of_the_lower_hollow_MPa": {"r²SCAN+rVV10": 747.0, "LDA": 1227.0}}, "r²SCAN+rVV10_along_the_long_diagonal": {"shift_from_the_eclipsed_stacking_A": [0.0, 0.967, 1.934, 2.417, 2.901, 3.384, 3.868, 4.835], "energy_meV_per_cell": [76.56, 50.27, 0.0, 14.06, 32.97, 40.68, 40.69, 58.07], "spacing_A": [4.235, 4.002, 3.628, 3.718, 3.851, 3.901, 3.897, 4.062]}, "second_code": {"method": "rev-vdW-DF2 in Quantum ESPRESSO, with PseudoDojo's norm-conserving potentials at 90 Ry, on VASP's structures", "bridge's_energy_over_the_first_hollow_meV_per_cell": {"Quantum ESPRESSO": 34.02}, "first_hollow's_step_mV": {"VASP": 0.0, "Quantum ESPRESSO": -0.4}}, "r²SCAN+rVV10_structure_in_the_first_hollow": {"cell_A": [[2.9009, -1.6749, 0.0], [2.9009, 1.6749, 0.0], [0.0, 0.0, 24.0]], "fractional_positions": {"S": "0.0000 0.0000 0.2842; 0.3333 0.3333 0.7158", "Mo": "0.3333 0.3333 0.3455; 0.0000 0.0000 0.6545", "Te": "0.0000 0.0000 0.4244; 0.3333 0.3333 0.5756"}}, "run_times": ["rev-vdW-DF2 single point in Quantum ESPRESSO, 3 runs (6 atoms): 221 to 337 s each on 16 vCPUs (AMD EPYC, Intel Xeon)."]}